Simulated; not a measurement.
{"formula": "CaNi4B4", "space_group": "P4_2/n", "property": "plasma frequency and Fermi velocity", "method": {"name": "r²SCAN", "program": "The DFT code and BoltzTraP2 26.3.1", "known_error": "In our tests on 28 metals, its plasma frequencies missed the measured ones by 13% in the median and were mostly too high, most of all in the magnets Fe and FeSn, at 1.7 and 2.6 times the measured."}, "notes": ["BoltzTraP2 interpolated the bands from 2993 irreducible k-points. The sums over the Fermi surface are at 300 K, without spin–orbit coupling. The plasma frequency is Drude's, unscreened. All electrons are taken to have one mean free path λ, which isn't calculated. Correlations that make electrons heavier are left out."], "values": {"plasma_frequency_eV": 3.8, "rms_fermi_velocity_1e5_m_per_s": 3.66, "resistivity_times_mean_free_path_1e-16_ohm_m2": 13.0, "lowest_plasma_frequency_eV": 3.54, "highest_plasma_frequency_eV": 4.29, "resistivity_times_mean_free_path_along_best_axis_1e-16_ohm_m2": 11.5, "resistivity_times_mean_free_path_along_worst_axis_1e-16_ohm_m2": 13.9}, "structure": {"origin_choice": 2, "cell": {"a": 7.048, "c": 3.762}, "sites": [["Ca", "2a", 0.25, 0.25, 0.25], ["Ni", "8g", 0.1096, 0.6386, 0.1439], ["B", "8g", 0.0485, 0.9181, 0.1462]], "relaxed_in": "r²SCAN", "starting_structure": "a calculated one from the Alexandria database"}, "ground_state": {"method": "r²SCAN", "program": "dft", "energy_above_hull_meV_per_atom": 51, "magnetic_order": "none"}, "notes_on_the_results": {"notes": ["The plasma frequency is 3.54 eV in the ab plane and 4.29 along c, with a root mean square of 3.80. On their own k-mesh, these sums have 0.43 states per eV and atom at the Fermi level.", "The resistivity times λ is 13.9 × 10⁻¹⁶ Ω m² in the ab plane and 11.5 along c, with a harmonic mean of 13.0."]}, "run_times": {"this_property": ["r²SCAN single point with band energies, 13 runs (18 atoms, 224 k-points): from 11 s (bands at 63 k-points) to 29 s (bands at 748 k-points) on 16 vCPUs (AMD EPYC), summing to 4.4 min.", "BoltzTraP2, band interpolation and Boltzmann transport, 5 runs (18 atoms, 8 bands): from 3 s (63 irreducible k-points) to 45 s (2,993 irreducible k-points) on 4 vCPUs, summing to 62 s.", "Together these used 75 vCPU-minutes."]}}